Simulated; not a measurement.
{"formula": "Sr4Al6O12Te", "space_group": "I-43m", "property": "shifts of the vibrations at Γ with pressure", "method": {"name": "harmonic modes at Γ, from force constants by perturbation theory in r²SCAN, in cells with 2% less and more volume, with the shape and atoms relaxed", "program": "The DFT code, with our own scripts for the modes and their slopes", "known_error": "In our tests on 14 insulators without moments, half of 62 measured slopes, all under 10 cm⁻¹ per GPa, were met within 0.4, and nine in ten within 1.1."}, "notes": ["A Grüneisen parameter is −d ln ν/d ln V, and a slope is that times the frequency over the bulk modulus, both at zero pressure and 0 K.", "In our tests, two codes' Grüneisen parameters differed by up to 0.15 for lines above 170 cm⁻¹, and mostly by up to 0.4 for those from 90 to 150, and none under 90 was compared. For a line near 90 cm⁻¹ that pressure softens fast, they were −5.9 and −4.4.", "Polar modes are taken at their transverse frequencies.", "The values leave out spin–orbit coupling.", "The remaining notes are on the crystal's structure and ground state.", "The gap in r²SCAN is typically 20 to 30% too narrow, by our tests.", "With spin–orbit coupling a gap in r²SCAN is usually too narrow, so it needn't be nearer the real one than the gap without."], "values": {"highest_mode_slope_cm-1_per_GPa": 9.6, "highest_mode_gruneisen_parameter": 0.88, "least_gruneisen_parameter_of_modes_from_50_cm-1": -3.2, "modes": [{"frequency_cm-1": 70, "symmetry": "T2", "allowed_in": "Raman and infrared", "gruneisen_parameter": 0.3, "slope_cm-1_per_GPa": 0.3, "kinetic_energy_and_motion": "Te 66%, Sr 22%"}, {"frequency_cm-1": 71, "symmetry": "T1", "allowed_in": "neither Raman nor infrared", "gruneisen_parameter": -1.1, "slope_cm-1_per_GPa": -0.9, "kinetic_energy_and_motion": "Sr 53%, O 37%"}, {"frequency_cm-1": 73, "symmetry": "A1", "allowed_in": "Raman", "gruneisen_parameter": 3.1, "slope_cm-1_per_GPa": 2.5, "kinetic_energy_and_motion": "Sr 84%, O 16%"}, {"frequency_cm-1": 92, "symmetry": "T2", "allowed_in": "Raman and infrared", "gruneisen_parameter": -3.2, "slope_cm-1_per_GPa": -3.3, "kinetic_energy_and_motion": "O 64%"}, {"frequency_cm-1": 107, "symmetry": "T2", "allowed_in": "Raman and infrared", "gruneisen_parameter": 3.3, "slope_cm-1_per_GPa": 4.0, "kinetic_energy_and_motion": "Sr 85%"}, {"frequency_cm-1": 121, "symmetry": "E", "allowed_in": "Raman", "gruneisen_parameter": 2.4, "slope_cm-1_per_GPa": 3.3, "kinetic_energy_and_motion": "Sr 99%"}, {"frequency_cm-1": 173, "symmetry": "T1", "allowed_in": "neither Raman nor infrared", "gruneisen_parameter": 0.0, "slope_cm-1_per_GPa": 0.0, "kinetic_energy_and_motion": "O 54%, Sr 31%"}, {"frequency_cm-1": 185, "symmetry": "T2", "allowed_in": "Raman and infrared", "gruneisen_parameter": 1.18, "slope_cm-1_per_GPa": 2.5, "kinetic_energy_and_motion": "O 46%, Sr 36%, Al 19%"}, {"frequency_cm-1": 186, "symmetry": "A1", "allowed_in": "Raman", "gruneisen_parameter": 1.23, "slope_cm-1_per_GPa": 2.6, "kinetic_energy_and_motion": "O 84%, Sr 16%"}, {"frequency_cm-1": 190, "symmetry": "A2", "allowed_in": "neither Raman nor infrared", "gruneisen_parameter": -0.84, "slope_cm-1_per_GPa": -1.8, "kinetic_energy_and_motion": "Al 76%, O 24%"}, {"frequency_cm-1": 243, "symmetry": "T1", "allowed_in": "neither Raman nor infrared", "gruneisen_parameter": 0.71, "slope_cm-1_per_GPa": 2.0, "kinetic_energy_and_motion": "O 64%, Al 23%"}, {"frequency_cm-1": 288, "symmetry": "T2", "allowed_in": "Raman and infrared", "gruneisen_parameter": 0.33, "slope_cm-1_per_GPa": 1.1, "kinetic_energy_and_motion": "O 98%"}, {"frequency_cm-1": 305, "symmetry": "E", "allowed_in": "Raman", "gruneisen_parameter": 0.45, "slope_cm-1_per_GPa": 1.6, "kinetic_energy_and_motion": "O 92%"}, {"frequency_cm-1": 385, "symmetry": "T2", "allowed_in": "Raman and infrared", "gruneisen_parameter": 0.27, "slope_cm-1_per_GPa": 1.2, "kinetic_energy_and_motion": "O 56%, Al 44%"}, {"frequency_cm-1": 386, "symmetry": "T1", "allowed_in": "neither Raman nor infrared", "gruneisen_parameter": 0.38, "slope_cm-1_per_GPa": 1.7, "kinetic_energy_and_motion": "O 51%, Al 47%"}, {"frequency_cm-1": 396, "symmetry": "T2", "allowed_in": "Raman and infrared", "gruneisen_parameter": 1.27, "slope_cm-1_per_GPa": 5.7, "kinetic_energy_and_motion": "O 84%"}, {"frequency_cm-1": 400, "symmetry": "A1", "allowed_in": "Raman", "gruneisen_parameter": 0.92, "slope_cm-1_per_GPa": 4.2, "kinetic_energy_and_motion": "O 99%"}, {"frequency_cm-1": 433, "symmetry": "E", "allowed_in": "Raman", "gruneisen_parameter": 0.69, "slope_cm-1_per_GPa": 3.4, "kinetic_energy_and_motion": "O 96%"}, {"frequency_cm-1": 495, "symmetry": "E", "allowed_in": "Raman", "gruneisen_parameter": 0.77, "slope_cm-1_per_GPa": 4.4, "kinetic_energy_and_motion": "Al 79%, O 21%"}, {"frequency_cm-1": 514, "symmetry": "T1", "allowed_in": "neither Raman nor infrared", "gruneisen_parameter": 0.82, "slope_cm-1_per_GPa": 4.8, "kinetic_energy_and_motion": "Al 59%, O 41%"}, {"frequency_cm-1": 621, "symmetry": "T2", "allowed_in": "Raman and infrared", "gruneisen_parameter": 0.87, "slope_cm-1_per_GPa": 6.1, "kinetic_energy_and_motion": "Al 79%, O 20%; stretches Al–O"}, {"frequency_cm-1": 679, "symmetry": "T2", "allowed_in": "Raman and infrared", "gruneisen_parameter": 0.9, "slope_cm-1_per_GPa": 7.0, "kinetic_energy_and_motion": "Al 78%, O 22%; stretches Al–O"}, {"frequency_cm-1": 837, "symmetry": "A2", "allowed_in": "neither Raman nor infrared", "gruneisen_parameter": 1.0, "slope_cm-1_per_GPa": 9.6, "kinetic_energy_and_motion": "O 76%, Al 24%; stretches Al–O"}, {"frequency_cm-1": 877, "symmetry": "T2", "allowed_in": "Raman and infrared", "gruneisen_parameter": 1.08, "slope_cm-1_per_GPa": 10.8, "kinetic_energy_and_motion": "O 75%, Al 25%; stretches Al–O"}, {"frequency_cm-1": 908, "symmetry": "T1", "allowed_in": "neither Raman nor infrared", "gruneisen_parameter": 1.12, "slope_cm-1_per_GPa": 11.7, "kinetic_energy_and_motion": "O 74%, Al 26%; stretches Al–O"}, {"frequency_cm-1": 928, "symmetry": "E", "allowed_in": "Raman", "gruneisen_parameter": 0.77, "slope_cm-1_per_GPa": 8.1, "kinetic_energy_and_motion": "O 90%; stretches Al–O"}, {"frequency_cm-1": 954, "symmetry": "T1", "allowed_in": "neither Raman nor infrared", "gruneisen_parameter": 0.88, "slope_cm-1_per_GPa": 9.6, "kinetic_energy_and_motion": "O 80%, Al 20%; stretches Al–O"}], "bulk_modulus_GPa": 87}, "structure": {"cell": {"a": 9.393}, "sites": [["Sr", "8c", 0.2075, 0.2075, 0.2075], ["Al", "12d", 0.25, 0.5, 0], ["O", "24g", 0.1564, 0.1564, 0.4653], ["Te", "2a", 0, 0, 0]], "relaxed_in": "r²SCAN", "starting_structure": "a calculated one from the Materials Project"}, "ground_state": {"method": "r²SCAN", "program": "dft", "energy_above_hull_meV_per_atom": 0, "magnetic_order": "none"}, "notes_on_the_results": {"notes": ["A separate calculation of its harmonic spectrum, by frozen waves, found no imaginary mode at its own wavevectors."]}, "run_times": {"this_property": ["r²SCAN relaxation in a fixed cell, 3 runs (23 atoms, 5×5×5 k-mesh): from 9 s (1 step) to 15 s (4 steps) on 16 vCPUs (AMD EPYC), summing to 38 s.", "r²SCAN DFPT Γ-point phonons with their ground state, 3 runs (23 atoms, 3×3×3 k-mesh): 34 to 40 s each on 16 vCPUs (AMD EPYC), summing to 1.8 min.", "Together these used 39 vCPU-minutes."]}}